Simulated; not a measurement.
{"step": "Ru(C2H5)Cp(CO)2* → RuCp(CO)2* + C2H5*", "covered_by": "NH*, 6 in the cell, or 3.8 a nm²", "abbreviations": {"Cp": "cyclopentadienyl, C5H5"}, "face": "Ru(0001)", "about": "Part of a network of reactions for the thermal atomic layer deposition of Ru on itself. The slab was cut from the crystal at rev-vdW-DF2's lattice (a = 2.711, c = 4.276 Å), and is 6.4 Å thick, with its lowest 50% of atoms held. In rev-vdW-DF2's tests of this slab with Cl, CO and an adatom, a finer k-mesh than the energies' moved an energy of adsorption by up to 0.01 eV (0.5%), a wider cell (where the site was the same) by 0.01 eV (0.6%), and more held layers by 0.07 eV (3.3%), where the percentages are of those energies' mean size.", "method": "Plane-wave PAW DFT in our DFT code. rev-vdW-DF2 made the structures and vibrations, from starts that learned potentials proposed, and r²SCAN+rVV10, optB88-vdW and RPBE are single points on those structures. optB88-vdW is close kin to rev-vdW-DF2, so their agreement shows little. RPBE has no dispersion, so it binds large fragments too weakly, to the slab and to each other. A star marks what is adsorbed. Energies are electronic, with no zero-point energy unless they say so. PET-MAD ran with D3 dispersion. The slab is Ru100, with its lowest 50 atoms held, in a cell of 1.59 nm² by 25 Å, with a dipole correction. Its k-mesh is 2×2 shifted for structures and 3×3 shifted for energies, which are extrapolated from a Gaussian smearing of 0.2 eV. Each energy had a search for lower electronic states. rev-vdW-DF2's also tested for a magnet, and the other methods have spin only where it found one. In a bond or a structure the slab's atoms are marked (s) and the layer's (l), and z is from the slab's highest atom under the layer alone. Atoms count as bonded within 1.22 times the sum of their covalent radii plus 0.1 Å, and hollows of different stacking aren't told apart. Wavenumbers are with the slab held still, so by the reduced mass the stretch of a bond to one of its atoms is too low, by up to about half where that atom is much the lighter. The layer is held still too, so the stretch of a heavy atom's bond to one of its light atoms can be several times too low. The layer's copies are spectators, and whatever the equation names is added to them. Every structure has that same count, which stay whole on the slab but are arranged anew, and its energy is taken against the layer alone, as its own search arranged it, which needn't be the lowest way. What is added can squeeze the spectators into the rest of a small cell, which can cost more than on a wide face at this coverage. Only a metal atom that is added, bare or in a complex, may bond to spectators, and not if one of its ligands is their like. Any other bond to one counts as another species, and so as another step. Whether such a layer would form, or last at a process's temperature, isn't tested here. Each reactant and product is at its lowest found, in a cell of its own with the whole layer. But Ru(C2H5)Cp(CO)2* was sought by landing the free molecule, so a lower form may lie behind a barrier. A path may pass through such a form, and the values still count from the given one.", "the_layer_alone_in_rev-vdW-DF2": {"copies_by_their_bonds": {"N to 3 Ru": 6}}, "search": "The learned potential PET-MAD began 18 scans and 40 guesses with the bonds half made, tried tops in 96 further arrangements of the spectators, and refined the lowest. DFT tried 3 of its lowest paths, and a lower one may exist. Moves between sites, of the spectators too, are taken to be faster than the step.", "known_errors": ["Against 15 barriers of small molecules on Ru, Rh, Ir and NiAl, derived from measurements (three are those of functionals that match molecular beams, one of them RPBE), the mean absolute error was 0.41 eV (46% of the mean size) in rev-vdW-DF2, 0.50 (55%) in r²SCAN+rVV10, 0.35 (39%) in optB88-vdW and 0.16 (18%) in RPBE. On average rev-vdW-DF2 put the 7 from the gas 0.56 eV (77%) too low, the 5 splittings on the surface 0.29 eV (31%) too low and the 3 recombinations 0.28 eV (22%) too high. In rev-vdW-DF2, 29 differences between them of over 0.2 eV (0.87 on average) were 58% off, and 86% had the right sign. So rev-vdW-DF2 missed our pass mark (0.2 eV and 25%, with differences under 50% off and 85% right in sign). RPBE met it. Trends between faces are barely tested. No measured case had a halogen, a precursor or a large ligand, or was on Mo or a silicide.", "In all 26 whole reactions that were checked against tabulated enthalpies (of metal halides, carbonyls and RuO₄), all four methods put the way from the gaseous precursor to the film too far uphill, by a mean 1.6 to 1.9 eV a molecule (47% to 57% of the mean size). Their spread doesn't show this error, and how it's shared among the steps is unknown.", "That check is of clean faces. Among spectators only two values were checked, water's binding among O on Ru and CO's barrier to burning among O on Rh (with 0.44 of a layer, against the measured 0.5), and the mean absolute error was 0.18 eV (20% of the mean size) in rev-vdW-DF2, 0.33 (37%) in r²SCAN+rVV10, 0.18 (21%) in optB88-vdW and 0.27 (30%) in RPBE. These are too few for a pass.", "A lower arrangement may exist. A fragment that is no step's reactant has seldom had such a start.", "Of 161 random states and tops on covered faces, a search twice as long from another seed found one lower by over 0.1 eV for 29 (18%), by 1.12 eV at most, and only a higher one for 25. It found one for 1 of the 2 that had none.", "In 14 random cases with no spin in the narrower cells, VASP's r²SCAN+rVV10 gave the saddles' heights over their two ends within 0.008 eV of this program's on average (1.0% of their mean size), and 0.04 eV at worst."], "outcome": "The top is a saddle that was converged on DFT's forces, with a negative curvature along its mode. DFT relaxations from its two sides gave the structures before and after it. Those could stop at 0.05 eV/Å, so either may be a shelf and no true minimum.", "top_above_the_reactants_eV": {"covered": {"rev-vdW-DF2": 0.76, "r²SCAN+rVV10": 0.71, "optB88-vdW": 0.8, "RPBE": 0.77, "range": "0.09 eV, 12% of their mean size (0.09 eV without RPBE)"}, "clean": {"rev-vdW-DF2": 0.44, "r²SCAN+rVV10": 0.4, "optB88-vdW": 0.49, "RPBE": 0.65}}, "top_above_the_free_molecule_eV": {"covered": {"rev-vdW-DF2": -1.57, "r²SCAN+rVV10": -2.05, "optB88-vdW": -1.45, "RPBE": 1.06, "range": "3.11 eV, 203% of their mean size (0.60 eV without RPBE)", "signs": "differ, but only by RPBE's"}, "clean": {"rev-vdW-DF2": -2.37, "r²SCAN+rVV10": -2.91, "optB88-vdW": -2.15, "RPBE": 0.31}}, "rise_of_the_top_from_the_clean_face_eV": {"rev-vdW-DF2": 0.8, "r²SCAN+rVV10": 0.87, "optB88-vdW": 0.7, "RPBE": 0.76, "range": "0.17 eV, 22% of their mean size (0.17 eV without RPBE)", "signs": "agree"}, "entrance": "PET-MAD pressed the molecule through the layer onto the slab and lifted it off in several ways, and DFT relaxed only the highest point of the lowest one or two, with the height of its centre held and springs that keep its bonds from stretching far, which can raise it. A point whose layer then moved by over 0.8 Å is passed over, so the easiest way in may be lower. It lay 3.7 Å from the slab, and at -0.41 eV against the free molecule in rev-vdW-DF2. So no clear barrier over the gas was seen, but the potential may hide one further in.", "rates": {"about": "By transition-state theory, at kT/h over the highest in free energy of the top and the two sides, with no tunnelling, diffusion or count of equivalent paths. Where two fragments meet, a constant is per site, and is to be multiplied by both coverages. The adsorbate's atoms vibrate harmonically on a rigid slab, with imaginary modes and those under 50 cm⁻¹ raised to that, which understates the entropy of what is loosely bound. They leave out the layer's own vibrations and the entropy of its arrangements. The products apart have no energy here, so no rise to them is counted.", "°C": [200, 300, 400], "forward": {"rev-vdW-DF2_zero_point_change_to_the_top_eV": -0.11, "rev-vdW-DF2_prefactor_over_the_top_at_300_°C_per_s": "3.5e+13", "log10_rate_constant_per_s": {"rev-vdW-DF2": [6.5, 7.8, 8.7], "r²SCAN+rVV10": [7.1, 8.3, 9.1], "optB88-vdW": [6.2, 7.5, 8.5], "RPBE": [6.4, 7.7, 8.7], "range": [0.9, 0.8, 0.6], "range_without_RPBE": [0.9, 0.8, 0.6]}}, "from_the_gas": {"about": "Of an ideal gas that is trapped at every collision, and then either leaves or takes this step, on 15 sites a nm². It assumes a free way to where the path begins, which may be a ready hole in the layer, so the real chance may be orders of magnitude lower.", "collisions_per_site_and_s_at_10_Pa": [5100.0, 4600.0, 4300.0], "log10_chance_per_collision_if_the_way_in_is_free": {"rev-vdW-DF2": [0.0, 0.0, 0.0], "r²SCAN+rVV10": [0.0, 0.0, 0.0], "optB88-vdW": [0.0, 0.0, 0.0], "RPBE": [-16.6, -14.7, -13.3], "range": [16.6, 14.7, 13.3], "range_without_RPBE": [0.0, 0.0, 0.0]}}}, "in_rev-vdW-DF2": {"apart": {"Ru(C2H5)Cp(CO)2*": "Ru to 2 Ru; C to 3 Ru; O to 1 Ru (×2); C to 2 Ru"}, "along_the_path": {"before": {"eV_against_the_top_on_the_structures_mesh": -0.61, "parting_Ru1–C2_Å": 2.21, "bonded": "Ru to 3 Ru; C to 3 Ru; O to 1 Ru; C to 1 Ru"}, "top": {"eV_against_the_top_on_the_structures_mesh": 0.0, "parting_Ru1–C2_Å": 2.55, "bonded": "Ru to 3 Ru; C to 1 Ru (×2); C to 3 Ru; O to 1 Ru"}, "after": {"eV_against_the_top_on_the_structures_mesh": -0.98, "parting_Ru1–C2_Å": 3.97, "bonded": "Ru to 3 Ru; C to 2 Ru; H to 1 Ru; C to 3 Ru; O to 1 Ru; C to 1 Ru"}}, "at_the_top": {"bonds_to_the_slab_Å": {"Ru1–Ru(s)": [2.7, 2.8, 2.96], "C2–Ru(s)": [2.36], "C19–Ru(s)": [2.07, 2.11, 2.22], "O20–Ru(s)": [2.16], "C21–Ru(s)": [1.93]}, "own_bonds_Å": {"C2–C5": 1.52, "Ru1–C9": 2.26, "Ru1–C11": 2.26, "C9–C11": 1.43, "Ru1–C13": 2.23, "C11–C13": 1.43, "Ru1–C15": 2.2, "C13–C15": 1.44, "Ru1–C17": 2.23, "C9–C17": 1.43, "C15–C17": 1.43, "Ru1–C19": 2.08, "C19–O20": 1.27, "Ru1–C21": 2.13, "C21–O22": 1.21}, "bader_charge_e": -0.96, "bader_charges_e": {"Ru1": 0.64, "C2": -0.26, "C5": 0.04, "C9": -0.09, "C11": -0.08, "C13": -0.11, "C15": -0.09, "C17": -0.09, "C19": 0.29, "O20": -1.06, "C21": 0.61, "O22": -1.14}, "work_function_eV": {"the_layer_alone": 4.18, "with_it": 3.68}, "wavenumbers_cm-1": "272i 32 51 66 76 103 114 129 146 151 178 180 204 219 273 297 316 331 344 348 370 376 408 426 489 544 564 569 797 803 810 825 829 832 886 902 910 983 988 990 1038 1042 1080 1104 1157 1240 1300 1331 1336 1342 1346 1400 1404 1408 1414 1604 2479 2865 2909 2981 3019 3101 3130 3132 3150 3157", "to_the_nearest_spectators_Å": ["H16–H(l) 2.62", "H4–N(l) 2.84", "O22–N(l) 3.53"], "structure_Å": "Ru1 0.00 0.00 2.28; C2 -0.65 -2.46 2.34; H3 -1.35 -1.94 3.01; H4 -1.37 -3.09 1.74; C5 0.31 -3.35 3.12; H6 0.91 -4.00 2.44; H7 -0.25 -4.02 3.80; H8 1.03 -2.78 3.72; C9 -0.17 0.07 4.53; H10 -0.70 -0.68 5.11; C11 -0.73 1.27 4.00; H12 -1.78 1.57 4.09; C13 0.28 1.97 3.28; H14 0.17 2.92 2.76; C15 1.49 1.20 3.38; H16 2.44 1.44 2.91; C17 1.21 0.03 4.16; H18 1.92 -0.76 4.39; C19 1.50 -1.10 1.35; O20 2.48 -1.64 1.96; C21 -2.05 0.16 1.71; O22 -3.09 0.16 2.34; Ru(s) 0.05 -2.03 0.13; Ru(s) -1.30 0.34 -0.06; Ru(s) 1.43 0.40 -0.09; Ru(s) 2.86 -2.05 -0.13; H(l) 4.18 3.27 2.21; N(l) -1.13 -5.87 1.21; N(l) -4.00 3.36 1.16"}}, "notes": ["In RPBE the reactant lies above the free molecule at this structure, so barriers and rates from that state mean little there."], "run_times": ["a search for a fragment's layers with the learned potential PET-MAD (162 atoms): 2,599 s on 16 vCPUs (AMD EPYC).", "anneals by molecular dynamics, and relaxations with a learned potential, and not DFT (112 atoms): 93 s on one shared H100.", "relaxations with a learned potential, and not DFT (112 atoms): 1 s on one shared H100.", "rev-vdW-DF2 relaxation of a slab in our DFT code, 4 runs (112 atoms): 84 to 139 s each on 16 vCPUs (AMD EPYC).", "rev-vdW-DF2 single point on a slab in our DFT code, with a search for lower electronic states, 4 runs (112 to 134 atoms): 97 to 1,168 s each on 16 vCPUs (AMD EPYC).", "a search for a fragment's poses with the learned potential PET-MAD (122 atoms): 853 s on 16 vCPUs (AMD EPYC).", "a search for a step's saddles with the learned potential PET-MAD, 2 runs (122 to 134 atoms): 1,216 to 2,917 s each on 16 vCPUs (AMD EPYC).", "a search for a fragment's poses among spectators with the learned potential PET-MAD (134 atoms): 1,417 s on 16 vCPUs (AMD EPYC).", "rev-vdW-DF2 search for a saddle and its ends in our DFT code, with the learned potential PET-MAD choosing the steps (134 atoms): 1,736 s on 16 vCPUs (AMD EPYC).", "r²SCAN+rVV10 single point on a slab in our DFT code, with a search for lower electronic states, 2 runs (112 to 134 atoms): 444 to 806 s each on 16 vCPUs (AMD EPYC, Intel Xeon).", "optB88-vdW single point on a slab in our DFT code, with a search for lower electronic states, 2 runs (112 to 134 atoms): 148 to 187 s each on 16 vCPUs (AMD EPYC).", "RPBE single point on a slab in our DFT code, with a search for lower electronic states, 2 runs (112 to 134 atoms): 122 to 456 s each on 16 vCPUs (AMD EPYC, Intel Xeon).", "rev-vdW-DF2 force constants of an adsorbate by finite differences in our DFT code, 4 runs (134 atoms): 1,186 to 2,242 s each on 16 vCPUs (AMD EPYC)."]}